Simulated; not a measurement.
{"formula": "ZnMnGa4S8", "space_group": "P-4", "property": "altermagnetism and spin splitting", "method": {"name": "r²SCAN", "program": "dft", "known_error": "Its classing of a given order agreed with a second analysis for all 137 antiferromagnets in our tests, so it is as sure as the calculated order and structure."}, "notes": ["In the calculated order, spins are opposed in half of the Mn–Mn pairs at 5.38 Å and in all at 7.60 Å. The real crystal's pattern can be another.", "The remaining notes are on the crystal's structure and ground state.", "r²SCAN can choose the wrong magnetic order, or give one to a crystal that really has none."], "caution": "The crystal's structure or ground state is in some doubt; see the notes after the results.", "structure": {"cell": {"a": 5.377, "c": 10.355}, "sites": [["Zn", "1a", 0, 0, 0], ["Mn", "1d", 0.5, 0.5, 0.5], ["Ga", "1b", 0, 0, 0.5], ["Ga", "1c", 0.5, 0.5, 0], ["Ga", "2g", 0, 0.5, 0.2478], ["S", "4h", 0.2385, 0.2426, 0.6324], ["S", "4h", 0.2523, 0.7421, 0.8712]], "relaxed_in": "r²SCAN", "starting_structure": "a calculated one, made by putting other elements into a structure from the Materials Project or the Crystallography Open Database and relaxing it with the learned potential PET-OMat"}, "values": {"is_altermagnet": false, "largest_spin_moment_within_a_sphere_μB": 4.18}, "ground_state": {"method": "r²SCAN", "program": "dft", "energy_above_hull_meV_per_atom": 1, "magnetic_order": "antiferromagnetic"}, "notes_on_the_results": {"notes": ["It isn't an altermagnet, since a translation takes one spin's atoms to the other's, which makes the two spins' bands the same at every k-point. None of the orders that were searched is one.", "The remaining notes are on the crystal's structure and ground state.", "Without a U, the gap in r²SCAN of a compound with moments on an open d shell can be several times too narrow."]}}